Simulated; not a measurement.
{"formula": "HfPdCuSi2", "space_group": "I-4m2", "property": "Bader charges", "method": {"name": "r²SCAN, with Bader's analysis of the density", "program": "our DFT code", "known_error": "In our tests on over 100 crystals, our DFT code's and VASP's mean charges of an element differed by 0.01 e in the median, and by about 0.3 e at most, in perchlorates, where our DFT code's match a calculation with all the electrons."}, "notes": ["A Bader charge is not an oxidation state: in a salt it's usually smaller, and in an alloy it also counts how the atoms share the space.", "Our own script averages the atoms' charges, and gives any maximum of the density on a bond between two like atoms of a non-metal or metalloid to those atoms.", "Electrons between the atoms, as in an electride, count as an atom's unless the density has a maximum there.", "The values leave out spin–orbit coupling."], "structure": {"cell": {"a": 3.778, "c": 10.363}, "sites": [["Hf", "2a", 0, 0, 0], ["Pd", "2c", 0, 0.5, 0.25], ["Cu", "2d", 0, 0.5, 0.75], ["Si", "4e", 0, 0, 0.3906]], "relaxed_in": "r²SCAN", "starting_structure": "a calculated one, made by putting other elements into a structure from the Materials Project or the Crystallography Open Database and relaxing it with the learned potential PET-OMat"}, "values": {"mean_charges_e": {"Hf": 1.68, "Pd": -0.98, "Cu": -0.09, "Si": -0.3}, "mean_basin_volumes_Å3": {"Hf": 14.3, "Pd": 17.6, "Cu": 12.0, "Si": 15.0}}, "ground_state": {"method": "r²SCAN", "program": "our DFT code", "energy_above_hull_meV_per_atom": 10, "magnetic_order": "none"}, "run_times": {"this_property": ["Our DFT code, r²SCAN single point with Bader charges (5 atoms, 1,200 k-points): 26 s on 4 vCPUs (AMD EPYC)."]}}